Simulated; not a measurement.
{"property": "binding energies and charge levels of a defect pair", "host": "In₀.₅Ga₀.₅As, with In and Ga in alternate (001) planes (the real alloy is mostly random)", "formula": "InGaAs2", "space_group": "P-4m2", "defect": "S on a site of As next to Si on a site of Ga", "symbol": "S_As–Si_Ga", "method": "The defects' values and the gaps are calculated by DFT, and not measured. The main ones are the hybrid HSE06's, with r²SCAN's beside them where those were obtained. The program is the DFT code, a plane-wave PAW code, at 420 eV, with one mean-value k-point in each supercell. In every functional the cell is held at r²SCAN's lattice, and the host's sites and the distances between them are r²SCAN's. At each charge r²SCAN relaxed many starts in the small cell (sites, bonds made or broken, spins and random moves), and the best of those in the main cell. HSE06 then relaxed the best few at the charges that might be stable, with further starts where a carrier might settle on one atom. In the main cell the lowest states' energies add r²SCAN's change from that k-point to a 2×2×2 mesh. Charged cells have Kumagai and Oba's correction (Phys. Rev. B 89, 195205), by our own code, with the static permittivity. Band edges are the perfect crystal's in the same functional, a hybrid's from a coarse mesh plus r²SCAN's change to a fine one, and they aren't shifted to the measured gap. As a check of the size, r²SCAN's lowest structures were relaxed again in the large cell. There is no spin–orbit coupling, dispersion term or vibrational energy. Each run's spin is collinear and fixed. Open shells with no net spin were tried only on dangling bonds in a covalent crystal, or where some moments had turned over by themselves. Holes on separate anions were mostly tried only with parallel spins, so their net spin is undecided.", "known_error": "Against 60 measured levels of pairs, most of them in Si and none a deep one in an oxide, this method's HSE06 missed by 0.09 eV on average and by at most 0.42, so close levels or spins may be in the wrong order, and 14 of the 60 came out metastable or at or beyond a band's edge. Against 18 measured binding energies HSE06 missed by 0.21 eV on average and by at most 0.74, nearly always binding too strongly. Other functionals' values weren't checked against measurements. Levels in wide-gap oxides and nitrides are probably less sure, since they move with the share of exact exchange. The large cell moved about 95% of r²SCAN's levels and bindings by 0.09 eV or less, though it tends to move a layered host's further. Searching 61 defects again, with three times the random moves, found a lower state in HSE06 for 5 of them, by 0.2 to 0.5 eV, and at 7 of 183 stable charges.", "definitions": "The two parts are nearest neighbours of their kinds of site, and an interstitial lies beside its partner or on an atom beside it. A binding energy is the separate parts' energy less the pair's, so it's positive where they attract. At a fixed charge the parts share it in the cheapest way that their counted states allow, which may leave a hole (h⁺) or an electron (e⁻) to the crystal. At a given Fermi level each has its own stable charge, and electrons come and go at that level. A neutral defect is the lowest of its neutral state and its charged ones with their carriers given to the crystal, at the band's edge or self-trapped. Each charge has the lowest sites, shape and spin that were found for it, so a level may join states on unlike sites. Levels are thermodynamic. Stable charges, structures and unlabelled values are HSE06's. A level at or just beyond an edge is of a localised state, and may lie inside the real gap, above all where HSE06's is too narrow. Another functional's values are for the same charges, from its own valence band, and may lie outside its own gap. They're left out where no such state was obtained in it, or its lowest isn't counted. A state isn't counted if a carrier has over 30% of its weight spread on the far half of the atoms, so shallow, hydrogen-like levels are missing, and such a donor or acceptor shows as charged across the gap. Nor is one in which the host breaks down at an extreme charge, by joining its anions with more holes than the parts bring or by further atoms leaving their sites, though most that have a milder charge's shape do count, as do most pairs with v_O at +2. Such states weren't searched in full. A state's energy is its cell's less the perfect cell's, with its electrons exchanged at the valence band's top and no reservoir for its atoms. Its nearest atoms are in Å from its middle. An atom's moment is the spin in its share of the cell, which can be a neighbour's dangling bond's. A small v is a vacancy.", "notes_with_values_in_HSE06_unless_they_name_another_method": [], "band_gap_eV": {"HSE06": 0.63, "r2SCAN": 0.29}, "binding_energies": {"at_fixed_charge": [{"reaction": "S_As(+1) + Si_Ga(+1) → S_As–Si_Ga(+2)", "binding_eV": {"HSE06": -0.52, "r2SCAN": -0.51, "r2SCAN_in_the_large_cell": -0.51}}], "by_fermi_level_in_HSE06": [{"fermi_level": "the valence band's top", "reaction": "S_As(+1) + Si_Ga(+1) → S_As–Si_Ga(+2)", "binding_eV": {"HSE06": -0.52}}, {"fermi_level": "mid-gap", "reaction": "S_As(+1) + Si_Ga(+1) → S_As–Si_Ga(+2)", "binding_eV": {"HSE06": -0.52}}, {"fermi_level": "the conduction band's bottom", "reaction": "S_As(+1) + Si_Ga(+1) → S_As–Si_Ga(+2)", "binding_eV": {"HSE06": -0.52}}], "between_neutral_defects_in_HSE06": {"binding_eV": {"HSE06": -0.52}, "with_their_carriers_in_the_crystal": ["S_As–Si_Ga(+2)", "S_As(+1)", "Si_Ga(+1)"]}, "further_apart_in_r2SCAN": {"charge": 2, "about": "Some pairings beyond nearest neighbours, on the nearest pair's kinds of site, each relaxed once at its spin, with no search. A negative energy means that it's bound more strongly.", "pairings": [{"sites_apart_Å": 4.84, "energy_above_the_nearest_pair_eV": {"r2SCAN": -0.3}}, {"sites_apart_Å": 5.01, "energy_above_the_nearest_pair_eV": {"r2SCAN": -0.33}}]}}, "stable_charges_in_HSE06": [2], "charge_transition_levels": [], "parts_alone": {"S_As": {"stable_charges_in_HSE06": [1], "charge_transition_levels": []}, "Si_Ga": {"stable_charges_in_HSE06": [1], "charge_transition_levels": []}}, "states": [{"method": "HSE06, with r²SCAN's change to the finer mesh in its energy", "charge": 2, "stable_for_fermi_levels_eV": [0.0, 0.63], "net_spin_μB": 0, "structure": "One S lies on a 4-fold site of As, with 1 Si at 2.26 Å, 2 In at 2.72 Å and 1 Ga at 2.87 Å. One Si lies on a 4-fold site of Ga, with 1 S at 2.26 Å and 3 As at 2.39 to 2.40 Å. Those two atoms are 2.26 Å apart.", "energy_eV": {"HSE06": 7101.909}, "of_which_Kumagai_Oba_correction_eV": 0.276, "nearest_atoms": ["S -0.93 0.00 -0.63", "Si 0.93 0.00 0.63", "As 2.93 0.00 -0.68", "As 0.91 -1.99 1.97", "As 0.91 1.99 1.97", "In -1.10 -2.12 -2.33", "In -1.10 2.12 -2.33", "Ga -3.41 0.00 0.81"]}, {"method": "HSE06, with r²SCAN's change to the finer mesh in its energy", "charge": 1, "stable_for_fermi_levels_eV": null, "net_spin_μB": 1, "structure": "One S lies 0.30 Å from a 4-fold site of As, with 1 Ga at 2.38 Å, 2 In at 2.57 Å and 1 Si at 2.93 Å. One Si lies on a 4-fold site of Ga, with 3 As at 2.38 to 2.41 Å and 1 S at 2.93 Å. Those two atoms are 2.93 Å apart. Its largest moments, in μB, are 0.43 on Si and 0.12 on S.", "energy_eV": {"HSE06": 7102.755}, "of_which_Kumagai_Oba_correction_eV": 0.057}, {"method": "HSE06, with r²SCAN's change to the finer mesh in its energy", "charge": 0, "stable_for_fermi_levels_eV": null, "net_spin_μB": 0, "structure": "One S lies 0.72 Å from a 4-fold site of As, with 1 Ga at 2.32 Å and 2 In at 2.52 to 2.53 Å. One Si lies on a 4-fold site of Ga, with 3 As at 2.42 to 2.50 Å and 1 S at 3.12 Å. Those two atoms are 3.12 Å apart.", "energy_eV": {"HSE06": 7103.56}, "of_which_Kumagai_Oba_correction_eV": 0}], "search": {"charges_tried": [-2, -1, 0, 1, 2, 3, 4], "r2SCAN_relaxations_in_the_small_cell": 342, "r2SCAN_relaxations_in_the_main_cell": 31, "HSE06_relaxations": 11}, "host_crystal": {"lattice": "relaxed in r²SCAN", "primitive_cell_Å": ["4.1527 0.0000 0.0000", "0.0000 4.1527 0.0000", "0.0000 0.0000 5.9236"], "atoms_Å": ["In 0.0000 0.0000 0.0000", "Ga 2.0764 2.0764 2.9618", "As 0.0000 2.0764 1.5987", "As 2.0764 0.0000 4.3249"], "static_permittivity_in_r2SCAN_xx_yy_zz": [13.7, 13.7, 13.3], "supercells": {"small": {"atoms": 64, "nearest_image_Å": 11.7}, "main": {"atoms": 216, "nearest_image_Å": 17.6, "matrix": [[3, -3, 0], [3, 3, 0], [0, 0, 3]], "k_point": [0.23, -0.23, -0.25]}, "large": {"atoms": 408, "nearest_image_Å": 24.2}}}, "run_times": ["search of many r²SCAN relaxations, four at a time, in the small cell, 11 runs (64 atoms): 1,448 to 2,970 s each on 16 vCPUs (AMD EPYC).", "r²SCAN relaxation, in the main cell, 34 runs: 7 to 20 s each on one H100.", "HSE06 band edges, in the primitive cell (4 atoms): 13 s on 32 vCPUs (AMD EPYC).", "r²SCAN band edges, in the primitive cell, 2 runs (4 atoms): 5 to 14 s each on 32 vCPUs (AMD EPYC).", "HSE06 relaxation, in the main cell, 12 runs: 20 to 62 s each on one H100.", "r²SCAN single point, in the main cell on 2×2×2 k-points, 17 runs: 12 to 24 s each on one H100.", "r²SCAN single point, in the main cell, 5 runs: 5 to 9 s each on one H100.", "r²SCAN relaxation, in the large cell, 3 runs: 15 to 33 s each on one H100."]}